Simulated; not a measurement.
{"formula": "ScMnGa5", "space_group": "P4/mmm", "property": "Bader charges", "method": {"name": "r²SCAN, with Bader's analysis of the density", "program": "our DFT code", "known_error": "In our tests on over 100 crystals, our DFT code's and VASP's mean charges of an element differed by 0.01 e in the median, and by about 0.3 e at most, in perchlorates, where our DFT code's match a calculation with all the electrons."}, "notes": ["Sites are numbered by element in the order of the structure's list, and are given only where an element's atoms differ by 0.05 e or more.", "A Bader charge is not an oxidation state: in a salt it's usually smaller, and in an alloy it also counts how the atoms share the space.", "Our own script averages the atoms' charges, and gives any maximum of the density on a bond between two like atoms of a non-metal or metalloid to those atoms.", "Electrons between the atoms, as in an electride, count as an atom's unless the density has a maximum there.", "The remaining notes are on the crystal's structure and ground state.", "r²SCAN can give a metal moments that are too large, or that the real one lacks, and can choose the wrong order."], "caution": "The crystal's structure or ground state is in some doubt; see the notes after the results.", "structure": {"cell": {"a": 4.192, "c": 6.685}, "sites": [["Sc", "1a", 0, 0, 0], ["Mn", "1b", 0, 0, 0.5], ["Ga", "1c", 0.5, 0.5, 0], ["Ga", "4i", 0, 0.5, 0.2966]], "relaxed_in": "r²SCAN", "starting_structure": "a calculated one from the Alexandria database"}, "values": {"mean_charges_e": {"Sc": 1.44, "Mn": 0.15, "Ga": -0.32}, "charges_of_unlike_sites_e": {"Ga1": -0.47, "Ga2": -0.28}, "mean_basin_volumes_Å3": {"Sc": 11.3, "Mn": 12.8, "Ga": 18.7}}, "ground_state": {"method": "r²SCAN", "program": "our DFT code", "energy_above_hull_meV_per_atom": 14, "magnetic_order": "antiferromagnetic"}, "notes_on_the_results": {"notes": ["The remaining notes are on the crystal's structure and ground state.", "Against the structure on which the magnetic orders were first compared, the lowest one's relaxation strains the crystal by up to 1.3%."]}, "run_times": {"this_property": ["Our DFT code, r²SCAN single point with Bader charges (14 atoms, 360 k-points, spin-polarised): 31 s on 16 vCPUs (AMD EPYC)."]}}